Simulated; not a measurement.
{"formula": "Rh2HfGe", "space_group": "Cmcm", "property": "optical response and colour of a metal", "method": {"name": "r²SCAN", "program": "dft", "known_error": "In our tests on 21 metals, its reflectance near 633 nm missed the measured one by 4 percentage points in the median, but by 19 to 28 in copper, TiN and AuAl₂, and in an earlier test by 38 in VN."}, "notes": ["The spectrum is that of independent particles, without local fields or spin–orbit coupling. The free electrons' damping isn't calculated, but taken as 0.1 eV. The transitions between bands are smeared by 0.1 eV, and their lifetimes, which would smooth peaks and dips, are left out.", "A reflectance is a flat surface's at normal incidence, and the colour is that of its mirror reflection in daylight. They and ε are means over polarisations. The film is free-standing and has that mean ε, and the sunlight is AM1.5G. The sphere is far smaller than the wavelength, and a value for a range is a mean over photon energy. The dip is the lowest clear local minimum from 390 to 750 nm, and its place is only rough.", "The lowest plasmon is taken as the first energy at which ε₁ rises through zero with an ε₂ under 2, or under 5 if that zero is sharp. The strongest peak of energy loss can lie far higher. Over 8 eV ε₁ often grazes zero, so the plasmon can be many eV wide, and another zero could have counted. Its energy hasn't been tested against measurement."], "structure": {"cell": {"a": 3.263, "b": 10.782, "c": 7.18}, "sites": [["Rh", "8f", 0, 0.1301, 0.047], ["Hf", "4c", 0, 0.4716, 0.25], ["Ge", "4c", 0, 0.746, 0.25]], "relaxed_in": "r²SCAN", "starting_structure": "a calculated one from the Open Quantum Materials Database"}, "values": {"unscreened_plasma_energy_of_free_electrons_eV": 3.56, "least_unscreened_plasma_energy_over_polarisations_eV": 2.72, "polarisation_of_plasmon_and_onset": "along a", "lowest_plasmon_eV": 15.53, "interband_onset_eV": null, "reflectance_percent": {"450 nm": 46, "550 nm": 43, "633 nm": 46, "650 nm": 47}, "permittivity_at_633_nm": {"ε1": 7.3, "ε2": 17}, "dip_in_reflectance": {"wavelength_nm": 390, "reflectance_percent": 41}, "interband_ε2": {"0.5 eV": 18, "0.75 eV": 10, "1 eV": 15, "1.25 eV": 20, "1.5 eV": 19, "2 eV": 16, "3 eV": 13, "5 eV": 13}, "colour_CIELAB": {"L*": 72, "a*": 2, "b*": -2, "C*": 2}, "sunlight_absorbed_by_an_opaque_piece_percent": 51, "daylight_through_a_10_nm_film_percent": 27, "width_of_hyperbolic_range_eV": 0.19, "absorption_of_a_small_sphere_in_water_um2_per_um3": {"400 to 700 nm": 11, "700 to 1350 nm": 5.0}, "mean_interband_ε2_from_800_to_2500_nm": 16}, "ground_state": {"method": "r²SCAN", "program": "dft", "energy_above_hull_meV_per_atom": 48, "magnetic_order": "none"}, "notes_on_the_results": {"notes": ["The free electrons' plasma energy is 3.56 eV (4.7 along a, 2.9 along b and 2.7 along c). The plasmon is given for light polarised along a, where the crystal conducts best. That polarisation's ε₁ first rises through zero at 1.79 eV, but with an ε₂ of 12 that is too damped to count as a plasmon. The lowest zero that is sharp, or has little loss, is the plasmon at 15.53 eV.", "Up to 8 eV, the mean ε₂ of the transitions between bands has local peaks of 19 at 1.7 eV and 17 at 4.4 eV. For light polarised along a, the ε₂ of the transitions between bands is already over 1 at 0.3 eV, the lowest energy that is looked at, so no onset is given. A clear window, in which it stays under 1 just above the plasmon, is looked for only where the plasmon lies under 5 eV.", "At 633 nm, by axis, ε is 1.5 + 9.9i along a, 9.7 + 15i along b and 11 + 27i along c. Depending on the polarisation, it reflects 39% along a, 44% along b and 54% along c, a contrast of 15 points.", "The absorption of a small sphere of it in water has no strong, clear peak between 0.5 and 5 eV, but rises to 39 μm² per μm³ by 5 eV. The sphere's plasmon needs ε₁ near −3.5 and a small ε₂.", "From 0.63 eV to 0.82 eV the crystal is hyperbolic: ε₁ is negative for one polarisation and positive for another, and in both larger in size than ε₂. The loss matters least at 0.68 eV, where ε is −40 + 23i along a, 2.6 + 14i along b and 13 + 7.4i along c. Its lower end is set by the positive ε₁, and just beyond it ε is 7.7 + 8.2i along c. Its upper end is set by the negative ε₁, and just beyond it ε is −18 + 18i along a."]}, "run_times": {"this_property": ["r²SCAN single point with independent-particle optics (8 atoms, 450 k-points, 225-point k-mesh for the optics, 145 bands, k·p interpolation between the k-points): 63 s on 4 vCPUs (AMD EPYC)."]}}